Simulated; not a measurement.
{"material": "amorphous Nb₀.₇Si₀.₃O₂.₃₅ on SiGe", "family": "amorphous insulators on silicon, germanium and other cubic channels", "design": {"channel": "SiGe", "host": "Nb", "guest": "Si", "share": 0.3, "nitrogen": 0}, "what": "one periodic stack of amorphous Nb₀.₇Si₀.₃O₂.₃₅ and SiGe(001), with two interfaces", "formula": "Nb26Ge44O103Si55", "method": "A stack is periodic, with two abrupt interfaces on SiGe(001), and has no native oxide, interlayer, hydrogen or fixed charge. The insulator has just enough extra anions to take the electrons of the faces' cut bonds. The channel is an unstrained, ordered cell of eight atoms, and not a random alloy. The insulator was melted and quenched between the faces by the learned potential PET-MAD, with every mass set to 25 u, under restraints that keep the channel whole, its back bonds free of anions, the anions apart and the film unpolarised. Then r²SCAN relaxed it for up to about eight steps at one k-point, with the channel's inner planes held, and lined up the two sides by the potentials at their atoms. The insulator's edges are medians over 6 cells of the glass alone, which PET-MAD quenched and r²SCAN relaxed. They are from PBE0 with 1/ε∞ of exact exchange, in one snapshot of PET-MAD's zero-point and 300 K vibrations. The channel's edges are HSE06's at r²SCAN's lattice, with the valence edge raised as spin–orbit coupling raises r²SCAN's. The code is our DFT code, but for the channel's lattice and spin–orbit shift and the glass's ε∞, which are VASP's.", "check_against_measurements": {"summary": "This method failed its check, against internal photoemission from one group on 12 channels and photoemission from seven groups on silicon. Between channels, a change in the insulator's conduction edge over the channel's valence edge was 0.68 eV off (root mean square), where 0.5 was allowed and predicting no change gives 0.70. A change of insulator was 0.69 eV off for electrons, against 0.64, and 0.87 for holes, against 0.92. Without silica, both were about twice as far off as predicting no change. Against internal photoemission, the conduction edges of insulators other than silica lay 0.5 eV too low on silicon, on average, and 0.5 eV too high on germanium. Barriers for holes were 0.7 eV too high on average, and Al₂O₃'s and HfO₂'s on silicon 0.9 to 2.3 eV too high. Nine of the alloy channels weren't compared, SiGe among them. The channel's gap, which the barrier for electrons subtracts, is unchecked, as are the density, the permittivity and the bonds.", "properties": {}}, "caveats": ["The potential feels no long-range field, and it sets where the ions near the interface end up, and so the interface's dipole. Melting eight pairs again in r²SCAN moved their mean barriers by up to 0.7 eV, and the standard errors leave that out.", "A stack has a gap if r²SCAN gives it over 0.3 eV at its one k-point. The others are averaged in, and the mean is unsound if they are the majority.", "By our own rule, a cell is partly crystallised if its cations' strongest Bragg peak is over half a perfect crystal's. Glassy ones have 0.15 to 0.4 of it, and some lie between.", "The hybrid's gaps of these glasses can miss those of real films by about 2 eV either way. Silica's is 9.9 eV against a measured 8.9 (Afanas'ev and Stesmans, 2000)."], "this_stack": {"electron_barrier_ev": 0.616, "hole_barrier_ev": 4.217, "r2scan_gap_at_one_k_point_ev": 0.563}, "mean_of_all_stacks": {"electron_barrier_ev": 0.455, "hole_barrier_ev": 4.378, "percent_with_a_gap": 60.0}, "partly_crystallised": false, "strongest_bragg_peak_of_the_cations": 0.226, "mean_atom_of_the_channel_faces": {"bonds_to_insulator_anions": 2.125, "bonds_to_insulator_cations": 0.0, "bonds_along_the_face": 0.0, "share_with_under_four_bonds": 0.0}, "largest_force_left_ev_angstrom": 0.248, "quench_ps": 13.8, "structure_from_learned_potential": {"lattice_angstrom": [[11.106, 0.0, 0.0], [0.0, 11.106, 0.0], [0.0, 0.0, 34.411]], "sites_fractional": [["Si", 0.9829, 0.9789, 0.4089], ["Ge", 0.2606, 0.266, 0.404], ["Si", 0.018, 0.5155, 0.408], ["Ge", 0.2289, 0.7211, 0.4035], ["Si", 0.5354, 0.018, 0.4053], ["Ge", 0.7307, 0.2383, 0.4024], ["Si", 0.4728, 0.4682, 0.401], ["Ge", 0.7739, 0.7802, 0.3963], ["Si", 0.1177, 0.3782, 0.3647], ["Ge", 0.3814, 0.1186, 0.3669], ["Si", 0.1173, 0.8734, 0.3663], ["Ge", 0.3778, 0.619, 0.3626], ["Si", 0.6146, 0.3707, 0.3612], ["Ge", 0.8861, 0.1244, 0.3665], ["Si", 0.6255, 0.8859, 0.3597], ["Ge", 0.8856, 0.621, 0.364], ["Si", 0.003, 0.2501, 0.3242], ["Ge", 0.2463, 0.9985, 0.3257], ["Si", 0.0042, 0.7494, 0.3231], ["Ge", 0.2442, 0.4993, 0.3227], ["Si", 0.4977, 0.2434, 0.3225], ["Ge", 0.7539, 0.0092, 0.3221], ["Si", 0.5029, 0.75, 0.3235], ["Ge", 0.7463, 0.5009, 0.3242], ["Si", 0.1223, 0.125, 0.2824], ["Ge", 0.3778, 0.375, 0.2824], ["Si", 0.1223, 0.625, 0.2824], ["Ge", 0.3778, 0.875, 0.2824], ["Si", 0.6223, 0.125, 0.2824], ["Ge", 0.8778, 0.375, 0.2824], ["Si", 0.6223, 0.625, 0.2824], ["Ge", 0.8778, 0.875, 0.2824], ["Si", 0.0027, 0.0, 0.2421], ["Ge", 0.2472, 0.25, 0.2421], ["Si", 0.0027, 0.5, 0.2421], ["Ge", 0.2472, 0.75, 0.2421], ["Si", 0.5027, 0.0, 0.2421], ["Ge", 0.7472, 0.25, 0.2421], ["Si", 0.5027, 0.5, 0.2421], ["Ge", 0.7472, 0.75, 0.2421], ["Si", 0.1223, 0.375, 0.2017], ["Ge", 0.3778, 0.125, 0.2017], ["Si", 0.1223, 0.875, 0.2017], ["Ge", 0.3778, 0.625, 0.2017], ["Si", 0.6223, 0.375, 0.2017], ["Ge", 0.8778, 0.125, 0.2017], ["Si", 0.6223, 0.875, 0.2017], ["Ge", 0.8778, 0.625, 0.2017], ["Si", 0.0027, 0.25, 0.1614], ["Ge", 0.2472, 0.0, 0.1614], ["Si", 0.0027, 0.75, 0.1614], ["Ge", 0.2472, 0.5, 0.1614], ["Si", 0.5027, 0.25, 0.1614], ["Ge", 0.7472, 0.0, 0.1614], ["Si", 0.5027, 0.75, 0.1614], ["Ge", 0.7472, 0.5, 0.1614], ["Si", 0.1223, 0.125, 0.121], ["Ge", 0.3778, 0.375, 0.121], ["Si", 0.1223, 0.625, 0.121], ["Ge", 0.3778, 0.875, 0.121], ["Si", 0.6223, 0.125, 0.121], ["Ge", 0.8778, 0.375, 0.121], ["Si", 0.6223, 0.625, 0.121], ["Ge", 0.8778, 0.875, 0.121], ["Si", 0.9963, 0.0025, 0.0783], ["Ge", 0.2487, 0.2441, 0.0793], ["Si", 0.0057, 0.4962, 0.0808], ["Ge", 0.2494, 0.7513, 0.0829], ["Si", 0.4992, 0.0092, 0.0802], ["Ge", 0.7503, 0.2407, 0.078], ["Si", 0.5144, 0.4958, 0.0808], ["Ge", 0.7524, 0.7445, 0.0794], ["Si", 0.1121, 0.3607, 0.0396], ["Ge", 0.389, 0.1423, 0.0346], ["Si", 0.1264, 0.8725, 0.0418], ["Ge", 0.3971, 0.6403, 0.046], ["Si", 0.6174, 0.3615, 0.0379], ["Ge", 0.8887, 0.1324, 0.0316], ["Si", 0.6175, 0.8751, 0.0445], ["Ge", 0.8957, 0.6228, 0.0377], ["Si", 0.0115, 0.3125, 0.9766], ["Ge", 0.2571, 0.9942, 0.0014], ["Si", 0.0631, 0.7133, 0.0003], ["Ge", 0.2661, 0.4986, 0.0173], ["Si", 0.4488, 0.3026, 0.9834], ["Ge", 0.749, 0.9727, 0.9997], ["Si", 0.4764, 0.7902, 0.0015], ["Ge", 0.7739, 0.474, 0.0025], ["O", 0.6289, 0.1225, 0.418], ["Si", 0.1831, 0.0885, 0.5572], ["Si", 0.8668, 0.4871, 0.5517], ["Nb", 0.3352, 0.5869, 0.6004], ["O", 0.8272, 0.0799, 0.679], ["O", 0.9977, 0.1945, 0.9485], ["O", 0.0474, 0.1254, 0.8648], ["O", 0.6801, 0.3039, 0.8083], ["Nb", 0.0885, 0.0931, 0.7415], ["Nb", 0.0443, 0.6995, 0.578], ["O", 0.9484, 0.4585, 0.4454], ["O", 0.0813, 0.4479, 0.6536], ["O", 0.8215, 0.0879, 0.5261], ["O", 0.9135, 0.3971, 0.5865], ["O", 0.1708, 0.6109, 0.9824], ["Nb", 0.8505, 0.8465, 0.8064], ["O", 0.2484, 0.7889, 0.8208], ["O", 0.1974, 0.2212, 0.4486], ["O", 0.2797, 0.4533, 0.908], ["O", 0.8697, 0.7296, 0.9078], ["O", 0.8761, 0.6882, 0.8283], ["O", 0.3401, 0.2508, 0.9541], ["O", 0.2724, 0.1987, 0.5697], ["O", 0.6397, 0.0028, 0.9615], ["O", 0.9672, 0.9353, 0.8215], ["O", 0.666, 0.6604, 0.6256], ["Nb", 0.6166, 0.234, 0.9033], ["O", 0.0408, 0.5617, 0.8971], ["O", 0.546, 0.7672, 0.9604], ["Nb", 0.0655, 0.0686, 0.9168], ["O", 0.5006, 0.4752, 0.8005], ["O", 0.1556, 0.9268, 0.8913], ["Nb", 0.1987, 0.1693, 0.8384], ["O", 0.5216, 0.3022, 0.864], ["O", 0.0039, 0.8211, 0.5507], ["O", 0.8553, 0.5629, 0.6841], ["Nb", 0.305, 0.6284, 0.7079], ["O", 0.8232, 0.8433, 0.9765], ["O", 0.2987, 0.7622, 0.448], ["O", 0.0377, 0.764, 0.9561], ["O", 0.9044, 0.4487, 0.8382], ["O", 0.8486, 0.3818, 0.5164], ["O", 0.726, 0.5538, 0.8842], ["O", 0.9658, 0.5814, 0.5396], ["O", 0.6441, 0.4327, 0.621], ["O", 0.525, 0.1088, 0.79], ["Nb", 0.6438, 0.263, 0.6226], ["Si", 0.349, 0.2618, 0.6042], ["O", 0.3044, 0.9508, 0.6473], ["O", 0.2136, 0.2263, 0.8942], ["O", 0.7638, 0.2742, 0.8967], ["Si", 0.6325, 0.5543, 0.5942], ["O", 0.0461, 0.0404, 0.4461], ["O", 0.7641, 0.209, 0.5909], ["O", 0.1934, 0.6553, 0.7491], ["O", 0.3273, 0.2785, 0.8204], ["Nb", 0.5636, 0.9264, 0.918], ["O", 0.3562, 0.7628, 0.6029], ["Nb", 0.792, 0.9594, 0.7173], ["O", 0.4918, 0.5674, 0.9135], ["O", 0.2582, 0.7068, 0.8986], ["O", 0.3873, 0.8802, 0.5187], ["O", 0.3151, 0.1928, 0.6449], ["Si", 0.912, 0.8257, 0.9398], ["O", 0.0057, 0.2217, 0.4971], ["O", 0.0437, 0.1276, 0.5691], ["O", 0.3324, 0.4064, 0.6042], ["Nb", 0.9056, 0.1995, 0.5454], ["Nb", 0.4914, 0.3092, 0.8084], ["Nb", 0.2485, 0.8182, 0.7667], ["Nb", 0.6235, 0.6379, 0.9243], ["O", 0.8777, 0.8828, 0.4197], ["O", 0.3407, 0.784, 0.7122], ["O", 0.7014, 0.9241, 0.8146], ["Nb", 0.291, 0.8669, 0.8707], ["O", 0.0341, 0.2188, 0.7072], ["O", 0.2955, 0.587, 0.6553], ["O", 0.4975, 0.5734, 0.5789], ["O", 0.733, 0.5428, 0.5605], ["O", 0.1781, 0.0338, 0.958], ["Nb", 0.8649, 0.2292, 0.706], ["O", 0.6347, 0.9772, 0.7348], ["O", 0.9365, 0.9591, 0.9222], ["O", 0.3718, 0.3771, 0.418], ["O", 0.4927, 0.9429, 0.4431], ["O", 0.5646, 0.2869, 0.9545], ["O", 0.7006, 0.5578, 0.9656], ["Nb", 0.5337, 0.9396, 0.7986], ["Nb", 0.1824, 0.5842, 0.9228], ["Nb", 0.881, 0.5902, 0.8714], ["O", 0.552, 0.7411, 0.7845], ["O", 0.5462, 0.6887, 0.4912], ["O", 0.4876, 0.2909, 0.7495], ["Nb", 0.4342, 0.8167, 0.4769], ["O", 0.793, 0.8398, 0.6773], ["O", 0.13, 0.1756, 0.7864], ["O", 0.3869, 0.914, 0.7695], ["O", 0.8933, 0.3373, 0.7549], ["O", 0.2291, 0.9658, 0.5769], ["O", 0.4326, 0.5489, 0.7309], ["O", 0.2764, 0.0309, 0.8389], ["Si", 0.1074, 0.1414, 0.4759], ["O", 0.8508, 0.8315, 0.7517], ["O", 0.1843, 0.0753, 0.5098], ["O", 0.9288, 0.6283, 0.6157], ["O", 0.4957, 0.2356, 0.5974], ["O", 0.1254, 0.9206, 0.755], ["O", 0.7656, 0.307, 0.4479], ["O", 0.5982, 0.0666, 0.8891], ["O", 0.6345, 0.653, 0.7126], ["O", 0.685, 0.7281, 0.4351], ["Si", 0.2564, 0.8686, 0.6113], ["O", 0.3957, 0.9184, 0.9134], ["Si", 0.2446, 0.3219, 0.9275], ["O", 0.361, 0.8725, 0.9906], ["Nb", 0.9357, 0.4699, 0.6399], ["O", 0.2043, 0.6067, 0.5689], ["O", 0.8367, 0.331, 0.6643], ["O", 0.4357, 0.0752, 0.6995], ["Nb", 0.5692, 0.5956, 0.7638], ["O", 0.1266, 0.377, 0.9516], ["O", 0.1343, 0.7911, 0.6184], ["O", 0.3879, 0.4377, 0.9886], ["O", 0.6058, 0.211, 0.6728], ["O", 0.1206, 0.6118, 0.4205], ["Nb", 0.5584, 0.1568, 0.7275], ["Nb", 0.8072, 0.3978, 0.7956], ["O", 0.8934, 0.3974, 0.9752], ["Si", 0.8285, 0.4179, 0.4698], ["O", 0.6393, 0.7982, 0.8949], ["Nb", 0.7439, 0.6784, 0.6737], ["O", 0.7424, 0.535, 0.4747], ["O", 0.7216, 0.1977, 0.7368], ["O", 0.9197, 0.0561, 0.7447], ["O", 0.4631, 0.898, 0.8438], ["Si", 0.6327, 0.6189, 0.4607], ["O", 0.5438, 0.5312, 0.4363], ["Si", 0.3171, 0.073, 0.672], ["O", 0.7278, 0.5341, 0.7757], ["O", 0.2099, 0.0753, 0.7041]]}, "structure_after_r2scan": {"lattice_angstrom": [[11.106, 0.0, 0.0], [0.0, 11.106, 0.0], [0.0, 0.0, 34.411]], "sites_fractional": [["Si", 0.9791, 0.9778, 0.4068], ["Ge", 0.2587, 0.2699, 0.4031], ["Si", 0.0163, 0.5184, 0.4066], ["Ge", 0.2268, 0.7224, 0.4034], ["Si", 0.533, 0.0206, 0.4049], ["Ge", 0.7267, 0.2398, 0.4029], ["Si", 0.4705, 0.469, 0.4008], ["Ge", 0.7698, 0.7828, 0.3962], ["Si", 0.1166, 0.3793, 0.3644], ["Ge", 0.3783, 0.1207, 0.3672], ["Si", 0.1164, 0.8721, 0.366], ["Ge", 0.3768, 0.6221, 0.3631], ["Si", 0.6126, 0.3704, 0.3615], ["Ge", 0.8827, 0.1278, 0.3668], ["Si", 0.624, 0.8876, 0.3598], ["Ge", 0.8806, 0.6233, 0.3644], ["Si", 0.0022, 0.2505, 0.3238], ["Ge", 0.2459, 0.9978, 0.3252], ["Si", 0.0025, 0.7484, 0.3229], ["Ge", 0.2448, 0.4999, 0.3226], ["Si", 0.4968, 0.2433, 0.3224], ["Ge", 0.7533, 0.0094, 0.3219], ["Si", 0.5026, 0.7509, 0.3232], ["Ge", 0.7451, 0.4993, 0.3239], ["Si", 0.1223, 0.125, 0.2824], ["Ge", 0.3778, 0.375, 0.2824], ["Si", 0.1223, 0.625, 0.2824], ["Ge", 0.3778, 0.875, 0.2824], ["Si", 0.6223, 0.125, 0.2824], ["Ge", 0.8778, 0.375, 0.2824], ["Si", 0.6223, 0.625, 0.2824], ["Ge", 0.8778, 0.875, 0.2824], ["Si", 0.0027, 0.0, 0.2421], ["Ge", 0.2472, 0.25, 0.2421], ["Si", 0.0027, 0.5, 0.2421], ["Ge", 0.2472, 0.75, 0.2421], ["Si", 0.5027, 0.0, 0.2421], ["Ge", 0.7472, 0.25, 0.2421], ["Si", 0.5027, 0.5, 0.2421], ["Ge", 0.7472, 0.75, 0.2421], ["Si", 0.1223, 0.375, 0.2017], ["Ge", 0.3778, 0.125, 0.2017], ["Si", 0.1223, 0.875, 0.2017], ["Ge", 0.3778, 0.625, 0.2017], ["Si", 0.6223, 0.375, 0.2017], ["Ge", 0.8778, 0.125, 0.2017], ["Si", 0.6223, 0.875, 0.2017], ["Ge", 0.8778, 0.625, 0.2017], ["Si", 0.0027, 0.25, 0.1614], ["Ge", 0.2472, 0.0, 0.1614], ["Si", 0.0027, 0.75, 0.1614], ["Ge", 0.2472, 0.5, 0.1614], ["Si", 0.5027, 0.25, 0.1614], ["Ge", 0.7472, 0.0, 0.1614], ["Si", 0.5027, 0.75, 0.1614], ["Ge", 0.7472, 0.5, 0.1614], ["Si", 0.1223, 0.125, 0.121], ["Ge", 0.3778, 0.375, 0.121], ["Si", 0.1223, 0.625, 0.121], ["Ge", 0.3778, 0.875, 0.121], ["Si", 0.6223, 0.125, 0.121], ["Ge", 0.8778, 0.375, 0.121], ["Si", 0.6223, 0.625, 0.121], ["Ge", 0.8778, 0.875, 0.121], ["Si", 0.9957, 0.0025, 0.079], ["Ge", 0.2466, 0.2449, 0.0785], ["Si", 0.005, 0.4948, 0.0802], ["Ge", 0.2516, 0.7488, 0.0828], ["Si", 0.4995, 0.0085, 0.0797], ["Ge", 0.7494, 0.2437, 0.079], ["Si", 0.5153, 0.4946, 0.0807], ["Ge", 0.7526, 0.7431, 0.0801], ["Si", 0.1099, 0.3596, 0.0375], ["Ge", 0.3822, 0.1361, 0.0331], ["Si", 0.1215, 0.8681, 0.0432], ["Ge", 0.3974, 0.6371, 0.0445], ["Si", 0.6111, 0.3536, 0.0379], ["Ge", 0.8881, 0.1347, 0.0328], ["Si", 0.6163, 0.8711, 0.0447], ["Ge", 0.8858, 0.6163, 0.0372], ["Si", 0.9948, 0.2958, 0.978], ["Ge", 0.2545, 0.9802, 0.0031], ["Si", 0.0517, 0.713, 0.0033], ["Ge", 0.2691, 0.4907, 0.0179], ["Si", 0.4237, 0.2809, 0.981], ["Ge", 0.7497, 0.9734, 0.0027], ["Si", 0.479, 0.7851, 0.0008], ["Ge", 0.7625, 0.4654, 0.0028], ["O", 0.6277, 0.1228, 0.4192], ["Si", 0.1653, 0.095, 0.5558], ["Si", 0.8441, 0.5014, 0.5509], ["Nb", 0.3054, 0.598, 0.5993], ["O", 0.8575, 0.0744, 0.6746], ["O", 0.9831, 0.1667, 0.9534], ["O", 0.0784, 0.1476, 0.8768], ["O", 0.6897, 0.3158, 0.7996], ["Nb", 0.0944, 0.1092, 0.7447], ["Nb", 0.0053, 0.7217, 0.582], ["O", 0.9462, 0.4629, 0.4447], ["O", 0.0619, 0.4737, 0.6576], ["O", 0.8125, 0.0784, 0.523], ["O", 0.8998, 0.4293, 0.5881], ["O", 0.1618, 0.6187, 0.9868], ["Nb", 0.8496, 0.8727, 0.8082], ["O", 0.2482, 0.8068, 0.8191], ["O", 0.1903, 0.2259, 0.4477], ["O", 0.2632, 0.4912, 0.9275], ["O", 0.8449, 0.7068, 0.9156], ["O", 0.8856, 0.7213, 0.8339], ["O", 0.2993, 0.2575, 0.9541], ["O", 0.2565, 0.2015, 0.5699], ["O", 0.6456, 0.9944, 0.9619], ["O", 0.9505, 0.9786, 0.8236], ["O", 0.6419, 0.6765, 0.6214], ["Nb", 0.6043, 0.2338, 0.8989], ["O", 0.0406, 0.5811, 0.8948], ["O", 0.5474, 0.7605, 0.9592], ["Nb", 0.0545, 0.0486, 0.9212], ["O", 0.5067, 0.4773, 0.791], ["O", 0.1473, 0.9289, 0.8863], ["Nb", 0.2062, 0.1982, 0.8414], ["O", 0.5255, 0.2927, 0.8538], ["O", 0.9667, 0.8486, 0.5579], ["O", 0.8251, 0.5619, 0.6849], ["Nb", 0.2877, 0.633, 0.7066], ["O", 0.832, 0.844, 0.9816], ["O", 0.2943, 0.7637, 0.4487], ["O", 0.0332, 0.7562, 0.9557], ["O", 0.906, 0.4682, 0.8302], ["O", 0.8465, 0.394, 0.516], ["O", 0.7253, 0.555, 0.8776], ["O", 0.93, 0.6118, 0.5422], ["O", 0.6225, 0.4456, 0.621], ["O", 0.5258, 0.1165, 0.7827], ["Nb", 0.6317, 0.2762, 0.6172], ["Si", 0.33, 0.2729, 0.6032], ["O", 0.2672, 0.9676, 0.6488], ["O", 0.2406, 0.3099, 0.8824], ["O", 0.7503, 0.2826, 0.8987], ["Si", 0.6058, 0.5647, 0.5924], ["O", 0.0454, 0.0378, 0.4441], ["O", 0.7477, 0.2331, 0.5821], ["O", 0.1844, 0.6637, 0.75], ["O", 0.3317, 0.2859, 0.808], ["Nb", 0.5683, 0.9254, 0.9185], ["O", 0.3272, 0.7735, 0.6052], ["Nb", 0.7921, 0.9758, 0.7171], ["O", 0.4994, 0.5602, 0.9081], ["O", 0.2619, 0.728, 0.8998], ["O", 0.3814, 0.8798, 0.5188], ["O", 0.2998, 0.2076, 0.6451], ["Si", 0.8993, 0.8127, 0.9416], ["O", 0.9905, 0.2198, 0.4925], ["O", 0.0264, 0.1378, 0.5664], ["O", 0.3046, 0.4156, 0.6019], ["Nb", 0.8894, 0.199, 0.5392], ["Nb", 0.4936, 0.3114, 0.7993], ["Nb", 0.2422, 0.8274, 0.7649], ["Nb", 0.6278, 0.6325, 0.9218], ["O", 0.8743, 0.8839, 0.4199], ["O", 0.3256, 0.7886, 0.7094], ["O", 0.6942, 0.9347, 0.8135], ["Nb", 0.2927, 0.8841, 0.8692], ["O", 0.0461, 0.2279, 0.7054], ["O", 0.2752, 0.5923, 0.6542], ["O", 0.4696, 0.5826, 0.5782], ["O", 0.7043, 0.5426, 0.5584], ["O", 0.173, 0.0108, 0.9578], ["Nb", 0.8796, 0.2266, 0.6995], ["O", 0.6261, 0.9704, 0.7316], ["O", 0.9243, 0.9371, 0.9183], ["O", 0.369, 0.3794, 0.4186], ["O", 0.4848, 0.9488, 0.4429], ["O", 0.5312, 0.2634, 0.949], ["O", 0.6931, 0.542, 0.9626], ["Nb", 0.5303, 0.9459, 0.7929], ["Nb", 0.1662, 0.6267, 0.9267], ["Nb", 0.8812, 0.5942, 0.8685], ["O", 0.5452, 0.7509, 0.7798], ["O", 0.5401, 0.6902, 0.4912], ["O", 0.5059, 0.292, 0.7391], ["Nb", 0.4305, 0.8201, 0.4763], ["O", 0.7861, 0.8504, 0.6776], ["O", 0.1174, 0.1875, 0.7919], ["O", 0.3796, 0.9242, 0.765], ["O", 0.88, 0.346, 0.7449], ["O", 0.2039, 0.9708, 0.5764], ["O", 0.4225, 0.5593, 0.7265], ["O", 0.2883, 0.0616, 0.847], ["Si", 0.0993, 0.1429, 0.4728], ["O", 0.8525, 0.8574, 0.7529], ["O", 0.172, 0.0819, 0.5089], ["O", 0.8889, 0.6579, 0.6226], ["O", 0.4777, 0.2506, 0.5964], ["O", 0.1206, 0.9339, 0.7554], ["O", 0.761, 0.3124, 0.4485], ["O", 0.6048, 0.0646, 0.8888], ["O", 0.6255, 0.6697, 0.706], ["O", 0.6748, 0.7344, 0.4345], ["Si", 0.2279, 0.8801, 0.6127], ["O", 0.3983, 0.9282, 0.9113], ["Si", 0.2213, 0.3485, 0.9273], ["O", 0.3649, 0.8687, 0.9888], ["Nb", 0.916, 0.4836, 0.6421], ["O", 0.1668, 0.623, 0.5722], ["O", 0.8368, 0.33, 0.659], ["O", 0.4424, 0.0734, 0.6897], ["Nb", 0.5669, 0.6103, 0.7559], ["O", 0.0863, 0.3604, 0.9448], ["O", 0.105, 0.8058, 0.6217], ["O", 0.3957, 0.4203, 0.9938], ["O", 0.6185, 0.2078, 0.6662], ["O", 0.1198, 0.6118, 0.4206], ["Nb", 0.5622, 0.1498, 0.7195], ["Nb", 0.8079, 0.4162, 0.787], ["O", 0.8739, 0.377, 0.9771], ["Si", 0.8251, 0.426, 0.4685], ["O", 0.6359, 0.7993, 0.8929], ["Nb", 0.7398, 0.6932, 0.6659], ["O", 0.741, 0.544, 0.4739], ["O", 0.7355, 0.1598, 0.7288], ["O", 0.9299, 0.0717, 0.7437], ["O", 0.4586, 0.9108, 0.8381], ["Si", 0.6267, 0.6234, 0.46], ["O", 0.5421, 0.53, 0.4365], ["Si", 0.3075, 0.0869, 0.6716], ["O", 0.7271, 0.5543, 0.7695], ["O", 0.2304, 0.0998, 0.7118]]}, "definitions": "The barrier for holes is the channel's valence edge less the insulator's, and that for electrons is the insulator's conduction edge less the channel's. By our own rule, the glass's valence edge passes over one filled level for every 20 anions, which in oxides usually puts it 0.2 to 0.7 eV under the highest, and with nitrogen can put it further. Its conduction edge passes over up to as many empty levels that are spread over fewer than ten atoms.", "run_times": ["r²SCAN and HSE06 on the channel's crystal in our DFT code (8 atoms): 40 s on 16 vCPUs (AMD EPYC).", "melt, quench and vibrations of the glass with PET-MAD, 6 runs (104 atoms): 1,826 to 2,383 s each on 4 vCPUs (AMD EPYC, Intel Xeon).", "r²SCAN relaxation of the glass in our DFT code, 6 runs (104 atoms): 190 to 416 s each on 16 vCPUs (AMD EPYC).", "levels of the glass in our DFT code, once with HSE06 and twice with dielectric-dependent PBE0, 6 runs (104 atoms): 345 to 528 s each on 16 vCPUs (AMD EPYC).", "melt and quench of the insulator on the channel with PET-MAD, 10 runs (228 atoms): 919 to 1,543 s each on 16 vCPUs (AMD EPYC).", "r²SCAN relaxation of the stack in our DFT code, 10 runs (228 atoms): 334 to 1,679 s each on 16 vCPUs (AMD EPYC, Intel Xeon)."]}